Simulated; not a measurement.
{"formula": "Cr2AlC", "space_group": "P6_3/mmc", "property": "sound speeds, the Debye temperature, and rough estimates of the thermal conductivity", "method": {"name": "Christoffel's equation for sound, starting from the crystal as relaxed in OFR2", "program": "VASP 6.6.1", "in_general": "The elastic constants, from strained cells in the ground state's own method, give the speeds and the Debye temperature. Cahill's model gives the conductivity of a glass, and Slack's formula a rough one for the crystal, with no scattering calculated and the anharmonicity guessed from Poisson's ratio. In our test on 51 measured crystals, with r²SCAN's elastic constants, Slack's was typically off by a factor of 2.6, either way. The ground state's own program gives the stresses. Our own scripts fit the elastic constants to them, and apply the published formulas."}, "structure": {"cell": {"a": 2.837, "c": 12.716}, "sites": [["Cr", "4f", "1/3", "2/3", 0.5852], ["Al", "2c", "1/3", "2/3", 0.25], ["C", "2a", 0, 0, 0]], "relaxed_in": "OFR2", "starting_structure": "a calculated one from the Materials Project"}, "values": {"longitudinal_sound_speed_of_a_polycrystal_in_km/s": null, "shear_sound_speed_of_a_polycrystal_in_km/s": null, "Debye_mean_of_the_sound_speeds_in_km/s": null, "highest_sound_speed_in_any_direction_in_km/s": null, "lowest_sound_speed_in_any_direction_in_km/s": null, "acoustic_impedance_of_a_polycrystal_in_MRayl": null, "Debye_temperature_from_the_elastic_constants_in_K": null, "least_lattice_thermal_conductivity_at_300_K_by_Cahill's_model_in_W/(m_K)": null, "lattice_thermal_conductivity_at_300_K_by_Slack's_formula_in_W/(m_K)": null}, "notes_on_the_results": {"notes": ["Sound, from the elastic constants by VASP's OFR2: not settled, since a strained cell's calculation failed."]}, "run_times": {"this_calculation": ["The learned potential PET-OMat, finite-difference Hessian to precondition DFT's relaxation (16 atoms): 15 s on 4 vCPUs (AMD EPYC).", "VASP, OFR2 relaxation in a fixed cell for the elastic constants, unfinished (16 atoms, 1,200 k-points, spin-polarised): 5.0 h on 32 vCPUs (AMD EPYC).", "Together these used 160 vCPU-hours."]}}